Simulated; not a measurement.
{"formula": "Sr2AgZn", "space_group": "P4/mmm", "property": "Bader charges", "method": {"name": "r²SCAN, with Bader's analysis of the density", "program": "our DFT code", "known_error": "In our tests on over 100 crystals, our DFT code's and VASP's mean charges of an element differed by 0.01 e in the median, and by about 0.3 e at most, in perchlorates, where our DFT code's match a calculation with all the electrons."}, "notes": ["A Bader charge is not an oxidation state: in a salt it's usually smaller, and in an alloy it also counts how the atoms share the space.", "Our own script averages the atoms' charges, and gives any maximum of the density on a bond between two like atoms of a non-metal or metalloid to those atoms.", "Electrons between the atoms, as in an electride, count as an atom's unless the density has a maximum there."], "caution": "The crystal's structure or ground state is in some doubt; see the notes after the results.", "values": {"mean_charges_e": {"Sr": 1.26, "Ag": -1.28, "Zn": -1.24}, "mean_basin_volumes_Å3": {"Sr": 21.8, "Ag": 38.1, "Zn": 36.2}}, "structure": {"cell": {"a": 3.891, "c": 7.784}, "sites": [["Sr", "2g", 0, 0, 0.2531], ["Ag", "1c", 0.5, 0.5, 0], ["Zn", "1d", 0.5, 0.5, 0.5]], "relaxed_in": "r²SCAN", "starting_structure": "a calculated one from the Alexandria database"}, "ground_state": {"method": "r²SCAN", "program": "our DFT code", "energy_above_hull_meV_per_atom": 54, "magnetic_order": "none"}, "notes_on_the_results": {"notes": ["The remaining notes are on the crystal's structure and ground state.", "Another structure of this formula, one from OQMD in space group Amm2, lies 50 meV per atom below the crystal."]}, "run_times": {"this_property": ["Our DFT code, r²SCAN single point with Bader charges (4 atoms, 1,728 k-points): 12 s on 4 vCPUs (AMD EPYC)."]}}